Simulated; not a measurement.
{"formula": "Sc2Pt9Ge", "space_group": "P4/mmm", "property": "relaxed structure and formation energy", "method": {"name": "r²SCAN", "program": "our DFT code", "known_error": "On alloys and other crystals with few anions or none in our tests, it missed measured formation enthalpies by 0.05 eV per atom and volumes by 1.5% on average. Its competing phases and elements may have used any of our builds. Put on one zero, their energies agreed within 0.13 meV per atom in nine of ten, but about one magnetic run in fifty ended in another state."}, "notes": ["The values with spin–orbit coupling rest on a further run, with no atom moved. All the others leave it out. In our tests on six compounds, our DFT code and VASP differed by 0.01 eV per atom on average in the coupling's effect on the formation energy.", "The hull is built from a list of measured and predicted phases of these elements, in the same method. Most of those were relaxed by a learned potential and then loosely by DFT, which in a few left the potential's cell as it was.", "In our tests the cohesive energies of 22 transition metals missed by 0.4 eV per atom on average, and a compound carries its elements' errors in proportion.", "The states at the Fermi level are averaged over about 0.1 eV.", "A label such as Pt1 counts that element's sites, in the structure's order.", "The formation energy is relative to hcp Sc (ferromagnetic in r²SCAN, unlike the real metal; the moments lower that metal by about 40 meV per Sc atom), fcc Pt and diamond Ge.", "Our list of phases has no other structure of this formula, so none was compared."], "structure": {"cell": {"a": 3.963, "c": 11.893}, "sites": [["Sc", "2g", 0, 0, 0.3332], ["Pt", "1c", 0.5, 0.5, 0], ["Pt", "2e", 0, 0.5, 0.5], ["Pt", "2h", 0.5, 0.5, 0.3309], ["Pt", "4i", 0, 0.5, 0.1639], ["Ge", "1a", 0, 0, 0]], "relaxed_in": "r²SCAN", "before_relaxation": {"source": "a guess, made by putting other elements into a known structure and scaling its cell", "space_group": "P4/mmm", "cell": {"a": 3.986, "c": 12.046}, "sites": [["Sc", "2g", 0, 0, 0.338], ["Pt", "1c", 0.5, 0.5, 0], ["Pt", "2e", 0, 0.5, 0.5], ["Pt", "2h", 0.5, 0.5, 0.3371], ["Pt", "4i", 0, 0.5, 0.1774], ["Ge", "1a", 0, 0, 0]]}}, "values": {"formation_energy_eV_per_atom": -0.828, "energy_above_hull_meV_per_atom": 58, "cohesive_energy_eV_per_atom": 6.08, "band_gap_eV": 0.0, "states_at_fermi_level_per_eV_per_atom": 0.56, "unenhanced_sommerfeld_coefficient_mJ_per_K2_per_mol_of_atoms": 1.33, "density_g_per_cm3": 17.05, "volume_Å3_per_atom": 15.57, "magnetic_order": "none", "formation_energy_with_spin_orbit_eV_per_atom": -0.795, "band_gap_with_spin_orbit_eV": 0.0, "states_at_fermi_level_with_spin_orbit_per_eV_per_atom": 0.55, "dimensions_of_bonding": 3, "is_polar": false, "nearest_neighbours_Å": {"Pt–Ge": 2.78, "Pt–Pt": 2.78, "Sc–Pt": 2.8}, "neighbours": {"Sc": "12 Pt (8 at 2.80 and 4 at 2.83 Å) [cuboctahedron]", "Pt1": "8 Pt at 2.78 Å and 4 Ge at 2.80 Å [cuboctahedron]", "Pt2": "8 Pt (4 at 2.80 and 4 at 2.82 Å) and 4 Sc at 2.80 Å [cuboctahedron]", "Pt3": "4 Sc at 2.80 Å and 8 Pt (4 at 2.81 and 4 at 2.82 Å) [cuboctahedron]", "Pt4": "8 Pt (2 at 2.78, 4 at 2.80 and 2 at 2.81 Å), 2 Ge at 2.78 Å and 2 Sc at 2.83 Å [cuboctahedron]", "Ge": "12 Pt (8 at 2.78 and 4 at 2.80 Å) [cuboctahedron]"}, "shortest_distances_of_other_pairs_Å": {"Sc–Ge": 3.96, "Sc–Sc": 3.96, "Ge–Ge": 3.96}, "lowest_mixture_of_other_formulas": [{"formula": "ScPt5Ge", "space_group": "P4/mmm", "share_of_atoms": 0.583, "formation_energy_eV_per_atom": -0.874, "structure_is_from": "Alexandria"}, {"formula": "ScPt3", "space_group": "Pm-3m", "share_of_atoms": 0.267, "formation_energy_eV_per_atom": -1.119, "structure_is_from": "the Materials Project"}, {"formula": "ScPt8", "space_group": "I4/mmm", "share_of_atoms": 0.15, "formation_energy_eV_per_atom": -0.518, "structure_is_from": "OQMD"}], "energy_above_that_mixture_meV_per_atom": 58}, "notes_on_the_results": {"notes": ["DFT reaches this structure both by itself and after a learned potential has taken the relaxation's first steps. No distortion of lower symmetry was looked for, except any that an order of spins or orbitals brings, so the crystal may be unstable against one.", "No lower state came from starting with parallel spins."]}, "run_times": {"relaxation_and_ground_state": ["The learned potential PET-MAD, first guess at the structure, which DFT may not use (12 atoms): 13 s on 4 vCPUs (AMD EPYC).", "Our DFT code, r²SCAN single point, 6 runs (12 atoms): from 10 s (243 k-points, light settings) to 38 s (243 k-points, spin-polarised, light settings) on 4 vCPUs (Intel Xeon), summing to 2.0 min.", "Our DFT code, r²SCAN relaxation (12 atoms, 196 k-points, 5 steps): 13 s on 16 vCPUs (Intel Xeon).", "Our DFT code, r²SCAN relaxation (12 atoms, 100 k-points, 5 steps): 18 s on 4 vCPUs (Intel Xeon).", "Our DFT code, r²SCAN single point with band energies (12 atoms, 256 k-points, bands at 126 k-points): 8 s on 16 vCPUs (AMD EPYC).", "Our DFT code, r²SCAN single point with density of states (12 atoms, 150 k-points, 1,200-point k-mesh for the density of states): 15 s on 16 vCPUs (Intel Xeon).", "Our DFT code, r²SCAN+SOC single point with density of states (12 atoms, 150 k-points, 1,200-point k-mesh for the density of states): 58 s on 16 vCPUs (Intel Xeon).", "Together these used 35 vCPU-minutes."]}}